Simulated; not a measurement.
{"title": "Cl* + H* → HCl(g), at the two atoms of one dimer (Si–Cl and Si–H) on Si(001)-2×1, with one Sb atom in the nearest like top site that isn't bonded to the site", "sort": "recombinative desorption", "process": "epitaxy on Si from the vapour, or its doping, pretreatment or contamination", "equation": "Cl* + H* → HCl(g)", "surface": "Si(001)-2×1, with one Sb atom in the nearest like top site that isn't bonded to the site: rows of dimers, eight to a cell. It is clean but for the reacting site. The site is the two atoms of one dimer (Si and Si), of which the first bears Cl and the second H. In the equation, * marks a group on the surface.", "series": [{"series": "recombinative desorption, as a guest atom changes (reaction: Cl* + H* → HCl(g); crystal: Si; face: (001)-2×1; cover of the other sites: none; at the two atoms of one dimer (Si–Cl and Si–H))", "what_changes": "a guest atom", "here": "with one Sb atom in the nearest like top site that isn't bonded to the site"}, {"series": "recombinative desorption, as the reaction changes (crystal: Si; face: (001)-2×1; cover of the other sites: none; site: the two atoms of one dimer; a guest atom: with one Sb atom in the nearest like top site that isn't bonded to the site)", "what_changes": "the reaction", "here": "Cl* + H* → HCl(g), at the two atoms of one dimer (Si–Cl and Si–H)"}, {"series": "recombinative desorption, as the cover of the other sites changes (reaction: Cl* + H* → HCl(g); crystal: Si; face: (001)-2×1; a guest atom: with one Sb atom in the nearest like top site that isn't bonded to the site; at the two atoms of one dimer (Si–Cl and Si–H))", "what_changes": "the cover of the other sites", "here": "none"}, {"series": "recombinative desorption, as the site changes (reaction: Cl* + H* → HCl(g); crystal: Si; face: (001)-2×1; cover of the other sites: none; a guest atom: with one Sb atom in the nearest like top site that isn't bonded to the site)", "what_changes": "the site", "here": "at the two atoms of one dimer (Si–Cl and Si–H)"}], "method": {"slab": "The slab has 7 atomic layers, and was built at the bulk's r²SCAN+rVV10 lattice constants. Its lowest two layers are held, as is the underside's ending of H. The top's reconstruction and cover were chosen, and weren't tested against others. For this record DFT relaxed all but the 64 held atoms of the slab's 146 (Si₁₁₁SbH₃₃Cl), in a periodic cell of 15.37 by 15.37 Å at 90° (2.36 nm²) that is 25 Å high.", "dft": "Plane-wave PAW DFT in our DFT code, with a cutoff of 510 eV (around which the plane waves fade out), the single k-point (0.25, 0.25), Gaussian smearing of 0.02 eV and a dipole correction. Each gas is one molecule in a box, at the same cutoff. Structures were converged on r²SCAN+rVV10's own forces, to 0.03 eV/Å unless a doubt says otherwise, by our optimiser, in which a learned potential only chooses the next point. Each energy is then a single point with a search for lower electronic states, magnetic ones included. The values in HSE06-D3(BJ), rev-vdW-DF2 and RPBE are such single points on r²SCAN+rVV10's structures, and not those methods' own minima or saddles. RPBE has no dispersion term, so can put a state that dispersion binds, as it does a large adsorbed molecule, far too high.", "search": "Paths were searched with the potential PET-MAD (PET-MAD-S 1.6, learned from r²SCAN without spin), with D3(BJ) added. From 3 choices of reacting atoms it relaxed 95 poses with the bonds half made, tried to climb from 6 of them to saddles, and drove the bonds from 10 other starts, and found 7 paths, repeats included. One of the lowest paths was then tried in DFT. Each saddle has a negative curvature in DFT, and was followed down on both sides. A lower path, or another reaction altogether, may exist.", "zero_point_terms": "They are harmonic, from the vibrations of 8 atoms at and around the reacting bonds, with all the others held. Each is for r²SCAN+rVV10's own states, and needn't suit a method whose value is between others.", "warnings": "The optimiser's points go through the program's interface for dynamics, which can warn of a trajectory's energy whenever the search jumps to an unrelated structure. A real change of electronic state at a given structure shows against its single point, and is then listed as a doubt."}, "known_errors": ["This sort of step missed our check against measurements. Against 6 measured barriers to the desorption of H₂ from Si, Ge and diamond, and of HCl and HBr from Ge, with zero-point terms added and the lowest of our mechanisms for each, r²SCAN+rVV10 was off by 0.33 eV on average (15% of their mean size), and too high in 4. On the same structures the error was 0.34 eV (15%) in HSE06-D3(BJ), 0.43 eV (19%) in rev-vdW-DF2, 0.49 eV (21%) in RPBE. Of 8 differences over 0.3 eV between those cases, r²SCAN+rVV10 had the right sign in 8, and was off by 0.63 eV (39%) on average. Most of the references rest on desorption peaks with an assumed prefactor, and are uncertain by about 15%. The largest misses, on diamond, are each for one mechanism. ", "In 94 random steps of this kind, a second search with two to four times the tries found a path more than 0.1 eV lower, or one with no barrier, in 6, where barriers averaged 1.0 eV. Six slower ones hadn't ended, and neither search can find a mechanism that wasn't among its routes.", "On our structures, mostly of non-metals, VASP's single points repeated 133 of r²SCAN+rVV10's barriers to 0.008 eV on average (1% of their mean size), and 159 reaction energies to 0.012 eV (1%). A finer k-mesh moved such values by under 0.01 eV on average (under 1%), and by 0.17 eV at most.", "Energies are electronic ones, extrapolated to no smearing, with no zero-point, thermal or entropy terms and no spin–orbit coupling. They hold for this slab and coverage, and the slab's size wasn't varied for this case."], "doubts": ["Some of these results are doubtful; see the notes after them."], "reacting_bonds": {"site_and_mechanism": "the two groups join and leave", "bonds_to_form": ["Cl146–H145"], "bonds_to_break": ["Si12–H145"], "pairs_that_the_search_drew_together": ["Si11–H145"], "bonds_free_to_break_or_stay": ["Si11–Cl146"]}, "outcome": "One saddle was found on the path. The path's largest rise is from the surface before the step to the products apart.", "values": [{"quantity": "barrier", "definition": "The energy of the saddle less that of the surface before the step.", "eV": {"r²SCAN+rVV10": 2.69, "HSE06-D3(BJ)": 2.6, "rev-vdW-DF2": 2.45, "RPBE": 2.43}, "agreement": "The slab's 3 methods with dispersion span 0.24 eV, or 9% of r²SCAN+rVV10's value.", "zero_point_term_to_add_eV": {"r²SCAN+rVV10": -0.05}}, {"quantity": "reverse barrier", "definition": "The energy of the saddle less that of the path's end.", "eV": {"r²SCAN+rVV10": 0.03, "HSE06-D3(BJ)": 0.03, "rev-vdW-DF2": 0.03, "RPBE": 0.0}, "agreement": "The slab's 3 methods with dispersion span 0.00 eV.", "zero_point_term_to_add_eV": {"r²SCAN+rVV10": -0.01}}, {"quantity": "largest rise", "definition": "Each method's own largest rise from one state to a later one, between the reactants and the products, among the states that it calculated. In r²SCAN+rVV10 it's from the surface before the step to the products apart.", "eV": {"r²SCAN+rVV10": 2.98, "HSE06-D3(BJ)": 2.92, "rev-vdW-DF2": 2.71, "RPBE": 2.43}, "agreement": "The slab's 3 methods with dispersion span 0.27 eV, or 9% of r²SCAN+rVV10's value.", "zero_point_term_to_add_eV": {"r²SCAN+rVV10": -0.08}}, {"quantity": "reaction energy", "definition": "The energy of the products apart less that of the surface before the step. It's negative where the step releases energy. The surface after is the lowest of 3 relaxed forms.", "eV": {"r²SCAN+rVV10": 2.98, "HSE06-D3(BJ)": 2.92, "rev-vdW-DF2": 2.71, "RPBE": 2.37}, "agreement": "The slab's 3 methods with dispersion agree on the sign, and span 0.27 eV, or 9% of r²SCAN+rVV10's value. RPBE, without dispersion, has the same sign as r²SCAN+rVV10.", "zero_point_term_to_add_eV": {"r²SCAN+rVV10": -0.08}}, {"quantity": "reaction energy before anything leaves", "definition": "The energy of the path's end less that of the surface before the step.", "eV": {"r²SCAN+rVV10": 2.66, "HSE06-D3(BJ)": 2.57, "rev-vdW-DF2": 2.42, "RPBE": 2.43}, "agreement": "The slab's 3 methods with dispersion agree on the sign, and span 0.24 eV, or 9% of r²SCAN+rVV10's value. RPBE, without dispersion, has the same sign as r²SCAN+rVV10.", "zero_point_term_to_add_eV": {"r²SCAN+rVV10": -0.04}}, {"quantity": "desorption energy of what leaves", "definition": "The energy of the products apart less that of the path's end. It includes the surface's relaxation afterwards, and no barrier to it was searched for.", "eV": {"r²SCAN+rVV10": 0.31, "HSE06-D3(BJ)": 0.35, "rev-vdW-DF2": 0.29, "RPBE": -0.06}, "agreement": "The slab's 3 methods with dispersion agree on the sign, and span 0.06 eV, or 19% of r²SCAN+rVV10's value. RPBE, without dispersion, has the opposite sign to r²SCAN+rVV10.", "zero_point_term_to_add_eV": {"r²SCAN+rVV10": -0.04}}], "rate_constants": {"about": "log₁₀ of rates in s⁻¹ over one saddle at one site, by harmonic transition-state theory. Each takes its method's energies, and r²SCAN+rVV10's quantum vibrations of the atoms that the zero-point terms cover, with those under 50 cm⁻¹ raised to that. The spread is that of the methods with dispersion. It isn't the whole error, since tunnelling, other paths, anharmonic motion and the other atoms' entropy are left out. None is given where a barrier is too low for the theory, or from a molecule that the method binds by under 3kT. They haven't been checked against measurements, and aren't rates of growth or etching.", "tables": [{"of": "From the surface before the step over the saddle. The products lie above this saddle, so the whole step can be far slower.", "rates": [{"celsius": 400, "log10_per_second": {"r²SCAN+rVV10": -5.5, "HSE06-D3(BJ)": -4.8, "rev-vdW-DF2": -3.7, "RPBE": -3.5}, "spread_in_decades": 1.8}, {"celsius": 600, "log10_per_second": {"r²SCAN+rVV10": -0.9, "HSE06-D3(BJ)": -0.3, "rev-vdW-DF2": 0.5, "RPBE": 0.7}, "spread_in_decades": 1.4}, {"celsius": 800, "log10_per_second": {"r²SCAN+rVV10": 2.1, "HSE06-D3(BJ)": 2.5, "rev-vdW-DF2": 3.2, "RPBE": 3.3}, "spread_in_decades": 1.1}, {"celsius": 1000, "log10_per_second": {"r²SCAN+rVV10": 4.1, "HSE06-D3(BJ)": 4.4, "rev-vdW-DF2": 5.0, "RPBE": 5.1}, "spread_in_decades": 0.9}]}]}, "notes": ["HSE06-D3(BJ)'s values are less sure, since the program warned of the surface before the step, the saddle, the path's end and the surface after the step (dispersion reference change)."], "states": {"about": "All of these are r²SCAN+rVV10's, unless a key names another method. An atom's number is its place in the cell, and a bonded neighbour is any atom within about 1.3 times the sum of the covalent radii, which at a saddle can be a mere contact. Energies count from the surface before the step, with any arriving gas far away. An imaginary wavenumber is from DFT's curvature along a direction that the optimiser's model gave, so its size is a lower limit. Stiff vibrations are the harmonic ones above 1300 cm⁻¹, of the atoms around the reacting bonds alone. Bader's charges are left out where their basins were doubtful, and on a slab with covalent bonds between like atoms, where their signs can mislead. Löwdin's are on another scale, and are too positive by the electrons that their orbitals miss, as their mean shows. Atoms' moments are Hirshfeld's. A slab's gap and edges are those of the whole thin slab at its k-points, surface states and underside included, so they aren't the material's own. Those points omit Γ, so they can overstate even the slab's gap, and serve only to compare states. Where a molecule has no bound empty level, its LUMO is a state of its box. The dipole is the whole cell's, and is positive where its positive end is on top.", "in_order": [{"state": "the surface before the step", "is": "a minimum", "energy_eV": 0.0, "lengths_Å": {"Cl146–H145": 3.71, "Si12–H145": 1.49, "Si11–H145": 3.26, "Si11–Cl146": 2.08}, "stiff_vibrations_per_cm": [2172], "bonded_neighbours_Å": {"Si11": "Cl146 2.08, Si27 2.35, Si23 2.35, Si12 2.41", "Si12": "H145 1.49, Si28 2.35, Si24 2.36, Si11 2.41", "H145": "Si12 1.49", "Cl146": "Si11 2.08"}, "loewdin_charges_e": {"Si11": 0.37, "Si12": 0.15, "H145": -0.03, "Cl146": -0.23, "mean of all atoms": 0.04}, "moments_muB": {"cell": 1.0, "Si8": 0.6}, "gap_eV": {"r²SCAN+rVV10": 0.58, "HSE06-D3(BJ)": 0.94}, "band_edges_from_the_vacuum_eV": {"r²SCAN+rVV10": {"highest_filled": -5.3, "lowest_empty": -4.72}, "HSE06-D3(BJ)": {"highest_filled": -5.46, "lowest_empty": -4.52}}, "dipole_e_Å": -0.33}, {"state": "the path's start", "is": "a minimum", "energy_eV": 0.0, "lengths_Å": {"Cl146–H145": 3.72, "Si12–H145": 1.49, "Si11–H145": 3.27, "Si11–Cl146": 2.08}}, {"state": "the saddle", "is": "a saddle", "energy_eV": 2.69, "lengths_Å": {"Cl146–H145": 1.29, "Si12–H145": 3.69, "Si11–H145": 3.11, "Si11–Cl146": 2.78}, "angles_deg": {"Si12–H145–Cl146": 93, "Si11–Cl146–H145": 92}, "imaginary_wavenumber_per_cm": 158, "stiff_vibrations_per_cm": [2885], "bonded_neighbours_Å": {"Si11": "Si27 2.33, Si23 2.33, Si12 2.36", "Si12": "Si11 2.36, Si28 2.38, Si24 2.39", "H145": "Cl146 1.29", "Cl146": "H145 1.29"}, "loewdin_charges_e": {"Si11": 0.25, "Si12": -0.18, "H145": 0.29, "Cl146": -0.04, "mean of all atoms": 0.04}, "moments_muB": {"cell": 1.0, "Si8": 0.58}, "gap_eV": {"r²SCAN+rVV10": 0.5, "HSE06-D3(BJ)": 0.84}, "dipole_e_Å": -0.04}, {"state": "the path's end", "is": "a minimum", "energy_eV": 2.66, "lengths_Å": {"Cl146–H145": 1.31, "Si12–H145": 4.06, "Si11–H145": 2.98, "Si11–Cl146": 2.68}, "stiff_vibrations_per_cm": [2572], "bonded_neighbours_Å": {"Si11": "Si27 2.33, Si23 2.34, Si12 2.37, Cl146 2.68", "Si12": "Si11 2.37, Si28 2.38, Si24 2.39", "H145": "Cl146 1.31", "Cl146": "H145 1.31, Si11 2.68"}, "loewdin_charges_e": {"Si11": 0.25, "Si12": -0.17, "H145": 0.25, "Cl146": -0.03, "mean of all atoms": 0.04}, "moments_muB": {"cell": 1.0, "Si8": 0.59}, "gap_eV": {"r²SCAN+rVV10": 0.51, "HSE06-D3(BJ)": 0.86}, "dipole_e_Å": -0.13}, {"state": "the surface after the step", "is": "a minimum", "bonded_neighbours_Å": {"Si11": "Si27 2.31, Si12 2.32, Si23 2.33", "Si12": "Si11 2.32, Si28 2.37, Si24 2.39"}, "loewdin_charges_e": {"Si11": 0.23, "Si12": -0.13, "mean of all atoms": 0.04}, "moments_muB": {"cell": 1.0, "Si8": 0.58}, "gap_eV": {"r²SCAN+rVV10": 0.5, "HSE06-D3(BJ)": 0.84}, "band_edges_from_the_vacuum_eV": {"r²SCAN+rVV10": {"highest_filled": -5.19, "lowest_empty": -4.69}, "HSE06-D3(BJ)": {"highest_filled": -5.32, "lowest_empty": -4.48}}, "dipole_e_Å": -0.27}, {"state": "the leaving gas", "is": "a molecule of HCl", "lengths_Å": {"Cl146–H145": 1.28}, "stiff_vibrations_per_cm": [2974], "bonded_neighbours_Å": {"H145": "Cl146 1.28", "Cl146": "H145 1.28"}, "loewdin_charges_e": {"H145": 0.28, "Cl146": -0.19, "mean of all atoms": 0.05}, "homo_lumo_gap_eV": {"r²SCAN+rVV10": 7.77, "HSE06-D3(BJ)": 8.29}}]}, "structures": {"about": "Positions in Å of the reacting groups and the atoms that hold them, with the vacuum along +z. The slab is periodic in its plane, so two bonded atoms may be printed a cell apart. The minima and saddles are r²SCAN+rVV10's.", "the path's start": "Si11 8.37 7.71 14.94; Si12 10.78 7.69 14.99; Si23 7.80 5.77 13.75; Si24 11.43 5.78 13.77; Si27 7.80 9.68 13.79; Si28 11.43 9.58 13.75; H145 11.30 7.71 16.39; Cl146 7.61 7.66 16.88", "the saddle": "Si11 8.67 7.73 14.61; Si12 10.94 7.67 15.27; Si23 7.81 5.76 13.72; Si24 11.42 5.86 13.79; Si27 7.80 9.73 13.79; Si28 11.42 9.49 13.82; H145 8.15 6.72 17.50; Cl146 7.40 7.68 17.08", "the path's end": "Si11 8.67 7.72 14.65; Si12 10.95 7.67 15.28; Si23 7.82 5.77 13.69; Si24 11.42 5.86 13.79; Si27 7.80 9.72 13.81; Si28 11.42 9.49 13.81; H145 7.57 6.09 16.88; Cl146 7.41 7.38 16.99"}, "notes_on_the_results": {"doubts": ["At the saddle none of the step's own bonds is clearly forming or breaking: each is either well beyond a bond's length or little changed by the unstable mode, in which H145 moves most. So it's either a very loose saddle or that of another motion on the way, such as a group's turning. Values that rest on it are this path's, and a better path may lie lower."]}, "run_times": ["relaxations with the learned potential PET-MAD and D3(BJ) (146 atoms): 99 s on 8 vCPUs (AMD EPYC).", "r²SCAN+rVV10 relaxation in our DFT code, with the learned potential PET-MAD choosing the steps, 7 runs (144 to 146 atoms): 362 to 1,264 s each on 16 vCPUs (AMD EPYC, Intel Xeon).", "r²SCAN+rVV10 single point in our DFT code, with a search for lower electronic states, 10 runs (144 to 146 atoms): 214 to 474 s each on 16 vCPUs (AMD EPYC, Intel Xeon).", "search for the step's paths with the learned potential PET-MAD and D3(BJ) (146 atoms): 3,200 s on 16 vCPUs (AMD EPYC).", "r²SCAN+rVV10 search for saddles and their ends in our DFT code, with the learned potential PET-MAD choosing the steps (146 atoms): 1,679 s on 16 vCPUs (Intel Xeon).", "r²SCAN+rVV10 relaxation of a molecule in our DFT code, with the learned potential PET-MAD choosing the steps (2 atoms): 26 s on 8 vCPUs (Intel Xeon).", "r²SCAN+rVV10 single point of a molecule in our DFT code, with a search for lower electronic states (2 atoms): 22 s on 8 vCPUs (Intel Xeon).", "rev-vdW-DF2 single point of a molecule in our DFT code, with a search for lower electronic states (2 atoms): 23 s on 8 vCPUs (Intel Xeon).", "RPBE single point of a molecule in our DFT code, with a search for lower electronic states (2 atoms): 13 s on 8 vCPUs (Intel Xeon).", "HSE06-D3(BJ) single point of a molecule in our DFT code, with a search for lower electronic states (2 atoms): 19 s on 8 vCPUs (Intel Xeon).", "rev-vdW-DF2 single point in our DFT code, with a search for lower electronic states (146 atoms): 127 s on 16 vCPUs (AMD EPYC).", "RPBE single point in our DFT code, with a search for lower electronic states (146 atoms): 133 s on 16 vCPUs (AMD EPYC).", "HSE06-D3(BJ) single point in our DFT code, with a search for lower electronic states (146 atoms): 21 s on one H200.", "rev-vdW-DF2 single points on 3 structures in our DFT code, with a search for lower electronic states (146 atoms): 449 s on 16 vCPUs (AMD EPYC).", "RPBE single points on 3 structures in our DFT code, with a search for lower electronic states (146 atoms): 303 s on 16 vCPUs (AMD EPYC).", "HSE06-D3(BJ) single points on 3 structures in our DFT code, with a search for lower electronic states (146 atoms): 69 s on one H200.", "r²SCAN+rVV10 force constants by finite differences in our DFT code, 4 runs (144 to 146 atoms): 1,488 to 1,924 s each on 16 vCPUs (AMD EPYC, Intel Xeon).", "r²SCAN+rVV10 force constants by finite differences in our DFT code (2 atoms): 45 s on 8 vCPUs (Intel Xeon)."]}